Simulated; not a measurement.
{"formula": "AgCuS", "space_group": "Pnma", "property": "point defect", "of": {"defect": "N on S's site"}, "method": {"name": "HSE06 supercell at one k-point, with the atoms held where r²SCAN left them after a search in PBEsol, and corrected for its size", "program": "VASP 6.6.1, with our DFT code for the band gap and the permittivities, and pydefect 0.10.1 for the correction"}, "notes": ["Only the nearest neighbours are listed, so longer bonds may be left out.", "The remaining notes are on the crystal's structure and ground state.", "A measured crystal that otherwise matches it is reported with a distortion to a lower symmetry, which the calculated one lacks.", "r²SCAN puts Cu's and Ag's filled d levels too high, so such a compound's gap is typically 0.6 to 1.1 eV too narrow, and can close."], "caution": "Some of these results are doubtful; see the notes after them.", "values": {"host_band_gap_eV": 1.22, "stable_charges": [0, -1], "transition_levels": [{"charges": "0/-1", "above_valence_band_eV": null, "below_conduction_band_eV": null}]}, "structure": {"cell": {"a": 8.156, "b": 3.98, "c": 6.577}, "sites": [["Ag", "4c", 0.0127, 0.25, 0.1787], ["Cu", "4c", 0.24, 0.25, 0.8015], ["S", "4c", 0.2268, 0.25, 0.4519]], "relaxed_in": "r²SCAN", "starting_structure": "a measured one from the Crystallography Open Database"}, "ground_state": {"method": "r²SCAN", "program": "our DFT code", "energy_above_hull_meV_per_atom": 17, "magnetic_order": "none"}, "notes_on_the_results": {"notes": ["Charges from +1 to −1 were calculated, in a supercell of 48 atoms whose images lie 10.3 Å apart. There, at one mean-value k-point, away from Γ, VASP relaxed ten defect structures with PBEsol, and then, with r²SCAN, the best at each charge that the defect held. A relaxation stops, often at its first step in the second functional, once it is predicted to gain under 4 meV more in the first or 8 meV in the second, and that gain is counted. One that runs out of steps may have up to 50 meV left. The size correction (after Kumagai and Oba) uses a static permittivity of 12 to 22 by axis. Of two sites it is on the one that is lowest at a charge of −1, by 0.00 eV in PBEsol. Its other charges were started only there, and on another site its levels may differ.", "VASP then ran HSE06 on two of the defect's structures and on the perfect cell, with the atoms held. Those are the states that were stable in r²SCAN or might become so, and the hybrid hasn't tested any other charge. The valence-band top is the perfect cell's highest level, moved by r²SCAN's step from its k-point to the true top, and the gap of 1.2 eV is HSE06's by our DFT code.", "A carrier that is widely spread in r²SCAN isn't shown to be localised in the hybrid. In so small a cell its exchange with itself and the size correction then make its level too deep, so that isn't settled. In our tests such acceptors came out 0.15 to 0.35 eV deeper than measured.", "As the Fermi level rises through the gap, the defect's charge goes from 0 to −1. (0/−1) isn't settled, and came out 0.18 eV above the valence-band top and 1.04 eV below the conduction-band bottom. No positive state was found to be stable in the gap.", "Counting from the valence-band top, the study from r²SCAN's energies, in the same gap, has (0/−1) shallow, about 0.033 eV from the valence-band top by a hydrogen-like model.", "At a charge of −1, it has 3 Cu at 1.88 to 1.92 Å and 2 Ag at 2.18 to 2.22 Å, where S had 3 Cu at 2.24 to 2.30 Å and 2 Ag at 2.50 Å, and lies 0.3 Å off the site. At a charge of 0, with one unpaired electron and 58% of the atoms' spin on two Cu and one N, it has 3 Cu at 1.89 Å and 2 Ag at 2.19 to 2.24 Å, where S had 3 Cu at 2.24 to 2.30 Å and 2 Ag at 2.50 Å, and lies 0.3 Å off the site, and one Cu atom has moved 0.7 Å towards the defect's site.", "At a charge of +1 at least one starting structure didn't settle, or rearranged the whole cell, and is left out.", "The remaining notes are on the crystal's structure and ground state.", "The crystal's relaxation began in space group Pmc2_1 with 12 atoms in the primitive cell, and ended within 0.03 Å of the higher symmetry of space group Pnma."], "on_the_method": {"known_error": "Only two deep acceptors' levels were checked, which were 0.06 and 0.13 eV deeper than measured."}}, "run_times": {"this_property": ["Our DFT code, r²SCAN single point, 2 runs (12 atoms): 11 s (54 k-points) and 27 s (200 k-points) on 4 vCPUs (AMD EPYC).", "Our DFT code, HSE06 single point with band energies (12 atoms, 72 k-points, bands at 2 k-points): 1.9 min on 16 vCPUs (AMD EPYC).", "Our DFT code, r²SCAN single point with band energies (12 atoms, 108 k-points, bands at 4 k-points): 17 s on 4 vCPUs (AMD EPYC).", "Our DFT code, r²SCAN DFPT Γ-point phonons, permittivity and Born charges with their ground state (12 atoms, 200 k-points, further k-points of its own for the field's response): 2.9 min on 16 vCPUs (AMD EPYC).", "pydefect, finite-size charge corrections, 10 runs: 2 to 3 s each on 4 vCPUs (AMD EPYC), summing to 22 s.", "Its runs, timed or not, include those on the perfect crystal, and the semilocal search for the defect's structures."]}}